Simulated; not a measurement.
{"material": "amorphous ZnSnO₃", "defect": "C in place of O", "method": "These results are calculated by density functional theory, in the hybrid HSE06 unless a key names another functional. The film is modelled by 6 periodic cells, with no surface, which were chosen from 8 for a low energy and a wide gap. First the learned potential PET-MAD-S 1.6 quenched them from the melt at about 60 K/ps, with springs to keep hot anions from pairing. r²SCAN then aged each by keeping whichever of over 100 local disturbances lowered it, and r²SCAN+rVV10 relaxed it to zero stress. Plain r²SCAN then relaxed its atoms once more. Each site is a random O atom of a cell. The film only relaxes about the defect, and isn't melted or annealed with it, so an impurity that was there during growth may be bonded otherwise. Our plane-wave PAW DFT code relaxed each charge at fixed volume and spin, first in r²SCAN (500 eV) from distorted starts and from the neighbouring charges' structures, and then in HSE06 (450 eV) from the best of those, at the k-point (¼, ¼, ¼), with Γ too for the band edges. Spin–orbit coupling and zero-point motion are left out. Charged cells have Kumagai and Oba's correction, and vertical levels that of Gake et al., both in our own code, with the film's dielectric constants from perturbation theory in r²SCAN, at Γ in one to three of its cells.", "known_error": "In our tests, mostly on vacancies, H and main-group guests in oxides and nitrides, a site's thermodynamic level in HSE06 moved by 0.05 eV in VASP at the same structures (root mean square), by 0.2 in a cell four times as large, and by 0.2 with 60% more starts, which moved a mean of six sites by 0.1. Most hardly moved, and a few by 1 eV or more. Those starts moved HSE06's vertical levels by 0.4 eV, and formation energies in both HSE06 and r²SCAN by 0.2, apart from two sites in Si₃N₄. Where we compared them, HSE06's gaps of such cells lay from about 1.5 eV under measured ones (SiO₂ and AlN) to about 1 over (Nb₂O₅), so whether a level near an edge is in a real film's gap isn't settled.", "check_against_measurements": "In HSE06, eleven vertical levels in amorphous oxides were 0.9 eV from measured absorption, photoemission and detrapping energies (root mean square), which misses our bar of 0.6, though an absorption also has the attraction that these leave out. The error in a change was 1.2 eV, against 2.1 for predicting none. HSE06's thermodynamic levels in two silicate glasses failed against redox potentials in melts: under 80% of pairs were in order, and changes were worse than predicting none. A melt compensates each charge and these cells don't, and the errors follow the defect's charge, by about 1 eV for each unit.", "definitions": "A level is the Fermi level at which two relaxed charges are equal in energy, whatever barrier lies between them. A vertical level keeps the atoms of its first charge, and has no attraction between electron and hole. Each method's edges are its own highest filled and lowest empty levels of the same cell with nothing added. They can be tail states, and they and the film's own traps can lie on the miscoordinated atoms that a fast quench leaves. U is the level at which a charge gains an electron less that at which it loses one. It is given only at sites where every carrier is on or beside the defect, so its mean needn't be the difference of the mean levels. A carrier counts as spread if under about half of it lies in a sphere of 15 atoms' volume. So small a cell can't hold a shallow, hydrogen-like state. A state with no unpaired electron is spin-restricted. Each method has its own state of each charge, which is the lowest that it found, except that one with a spread carrier has to be 0.7 eV lower to count, and one with a carrier trapped elsewhere 0.5 eV. Charges that weren't tried can be lower, as the film itself can trap further carriers. A bond is any contact within 0.45 Å of the covalent radii's sum that no third atom bridges at over 80°. Formation energies have the Fermi level at the method's own valence edge, and exchange atoms with graphite and O₂ molecules. They leave out what the glass itself gained, where undoing the defect shows a gain. An atom's spin or share is that in its Voronoi cell.", "charges_tried": ["+2", "+1", "0", "−1", "−2"], "site": "4 of 6", "place_angstrom": [3.8, 2.98, 6.84], "bonds_of_the_O_that_was_there_in_r2scan": "Zn at 1.97, Sn at 2.08, Zn at 2.11, Sn at 2.12 Å", "the_host_cells_atoms_by_number_of_bonds_in_r2scan": {"O": {"2": 1, "3": 41, "4": 21}, "Sn": {"5": 6, "6": 15}, "Zn": {"3": 2, "4": 13, "5": 5, "6": 1}}, "structure_before_relaxing_made_from_the_r2scan_host": {"lattice_angstrom": [[10.878, 0.006, -0.156], [0.005, 10.866, -0.196], [-0.155, -0.196, 11.021]], "positions_angstrom": {"O1": [0.79, 6.66, 10.83], "O2": [1.73, 5.79, 3.19], "O3": [7.21, 0.14, 10.57], "O4": [5.81, 7.88, 1.13], "O5": [3.27, 4.72, 0.95], "O6": [8.1, 3.41, 1.06], "O7": [7.41, 4.2, 3.84], "O8": [0.83, 9.95, 6.44], "O9": [6.06, 5.36, 0.5], "O10": [10.7, 8.04, 2.7], "O11": [5.82, 1.5, 4.81], "O12": [10.4, 9.46, -0.04], "O13": [7.5, 3.48, 9.47], "O14": [6.75, 4.44, 6.76], "O15": [9.87, 5.52, 4.72], "O16": [2.96, 7.8, 2.01], "O17": [8.99, 9.56, 7.73], "O18": [9.81, 4.6, 7.81], "O19": [7.84, 8.43, 10.53], "O20": [10.19, 10.76, 4.23], "O21": [3.3, 8.38, 7.54], "O22": [1.54, 9.89, 9.2], "O23": [3.86, 0.44, 8.86], "O24": [8.97, 5.85, 9.97], "O25": [3.76, -0.02, 6.11], "O26": [9.73, 0.83, 9.32], "O27": [2.49, 2.2, 0.4], "O28": [3.95, 6.12, 5.53], "O29": [7.35, 7.23, 4.54], "O30": [10.14, 4.3, 2.32], "O31": [4.91, 6.12, 2.88], "O32": [1.84, 1.92, 5.36], "O33": [6.5, 1.12, 7.86], "O34": [8.63, 6.58, 1.6], "O35": [1.5, 3.01, 2.9], "O36": [5.41, 2.82, 1.73], "O37": [4.01, 3.56, 3.97], "O38": [7.75, 9.29, 2.17], "O39": [5.23, 10.65, 1.62], "O40": [3.5, 1.09, 3.16], "O41": [1.72, 4.1, 8.83], "O42": [4.67, 3.0, 9.84], "O43": [4.52, 8.79, 3.88], "O44": [7.25, 10.03, 5.17], "O45": [1.22, 1.34, 7.93], "O46": [6.4, 6.35, 9.11], "O47": [6.02, 8.67, 7.16], "O48": [8.35, 6.66, 7.02], "O49": [9.0, 1.54, 6.76], "O50": [5.23, 9.17, 9.79], "O51": [10.28, 2.73, 4.35], "O52": [3.89, 5.8, 8.02], "O53": [3.52, 7.13, 10.26], "O54": [10.76, 1.19, 1.8], "O55": [1.66, 10.2, 3.4], "O56": [9.75, 8.15, 5.33], "O57": [1.45, 4.71, 5.99], "O58": [1.88, 7.72, 5.15], "O59": [2.55, 10.08, 0.68], "O60": [0.76, 6.72, 7.92], "O61": [7.9, 1.26, 2.95], "O62": [10.71, 3.93, 10.73], "Sn63": [6.34, 3.48, 0.01], "Sn64": [9.3, 4.96, 0.64], "Sn65": [7.91, 8.45, 6.25], "Sn66": [0.55, 4.47, 4.11], "Sn67": [7.85, 5.16, 8.32], "Sn68": [3.32, 6.93, 3.86], "Sn69": [8.88, 9.98, 9.74], "Sn70": [2.45, 6.61, 6.84], "Sn71": [6.51, 9.68, 0.46], "Sn72": [4.84, 7.52, 8.68], "Sn73": [3.37, 2.98, 2.11], "Sn74": [4.36, 6.45, 0.9], "Sn75": [10.35, 0.28, 7.44], "Sn76": [3.89, 1.79, 5.08], "Sn77": [1.74, 3.07, 7.1], "Sn78": [3.5, 9.91, 2.43], "Sn79": [8.72, 3.0, 3.04], "Sn80": [0.16, 5.34, 9.41], "Sn81": [0.42, 9.03, 4.6], "Sn82": [2.56, 10.3, 7.49], "Sn83": [0.66, 1.23, 3.84], "Zn84": [7.7, 5.4, 5.32], "Zn85": [4.86, 2.05, 8.22], "Zn86": [1.83, 8.23, 10.15], "Zn87": [8.21, 1.94, 8.58], "Zn88": [8.4, 10.45, 3.55], "Zn89": [10.22, 6.28, 6.47], "Zn90": [2.9, 3.63, 10.24], "Zn91": [9.32, 8.44, 1.23], "Zn92": [9.17, 6.95, 3.56], "Zn93": [4.89, 4.78, 6.7], "Zn94": [0.6, 2.69, 0.96], "Zn95": [7.25, 1.08, 6.02], "Zn96": [5.64, 4.38, 3.31], "Zn97": [5.23, 9.6, 5.56], "Zn98": [7.25, 6.86, -0.06], "Zn99": [0.74, 10.53, 1.01], "Zn100": [2.76, 0.31, 10.47], "Zn101": [5.98, 1.25, 2.86], "Zn102": [1.1, 6.97, 1.72], "Zn103": [6.34, 7.88, 3.04], "Zn104": [5.85, 10.46, 8.57], "C105": [3.8, 2.98, 6.84]}}, "gap_in_hse06_ev": 2.5, "gap_in_r2scan_ev": 1.29, "levels": [{"charges": "+2/+1", "above_valence_edge_in_hse06_ev": 2.78, "below_conduction_edge_in_hse06_ev": -0.28, "above_valence_edge_in_r2scan_ev": 1.9, "notes_on_hse06": ["Here it lies above the conduction edge, so charge +1 is at best metastable.", "Here a carrier lies mainly on the film's atoms beyond the defect's first neighbours at charge +2 and +1, in a trap that the film has anyway or that the defect made."]}, {"charges": "+1/0", "above_valence_edge_in_hse06_ev": 2.61, "below_conduction_edge_in_hse06_ev": -0.11, "above_valence_edge_in_r2scan_ev": 1.76, "notes_on_hse06": ["Here it lies above the conduction edge, so charge 0 is at best metastable.", "Here a carrier lies mainly on the film's atoms beyond the defect's first neighbours at charge +1 and 0, in a trap that the film has anyway or that the defect made."]}, {"charges": "0/−1", "above_valence_edge_in_hse06_ev": 4.0, "below_conduction_edge_in_hse06_ev": -1.51, "above_valence_edge_in_r2scan_ev": 2.93, "notes_on_hse06": ["Here it lies above the conduction edge, so charge −1 is at best metastable.", "Here a carrier lies mainly on the film's atoms beyond the defect's first neighbours at charge 0, in a trap that the film has anyway or that the defect made."]}, {"charges": "−1/−2", "above_valence_edge_in_hse06_ev": 2.28, "below_conduction_edge_in_hse06_ev": 0.21, "above_valence_edge_in_r2scan_ev": 1.49, "notes_on_hse06": ["Here neither charge is the lowest anywhere in the gap."]}, {"charges": "+2/0", "above_valence_edge_in_hse06_ev": 2.69, "below_conduction_edge_in_hse06_ev": -0.2, "above_valence_edge_in_r2scan_ev": 1.83, "notes_on_hse06": ["Here it lies above the conduction edge, so charge 0 is at best metastable.", "Here a carrier lies mainly on the film's atoms beyond the defect's first neighbours at charge +2 and 0, in a trap that the film has anyway or that the defect made."]}, {"charges": "0/−2", "above_valence_edge_in_hse06_ev": 3.14, "below_conduction_edge_in_hse06_ev": -0.65, "above_valence_edge_in_r2scan_ev": 2.21, "notes_on_hse06": ["Here it lies above the conduction edge, so charge −2 is at best metastable.", "Here a carrier lies mainly on the film's atoms beyond the defect's first neighbours at charge 0, in a trap that the film has anyway or that the defect made."]}], "vertical_levels": [{"from_charge": "−1", "to_charge": "−2", "above_valence_edge_in_hse06_ev": 3.08, "below_conduction_edge_in_hse06_ev": -0.59, "notes_on_hse06": ["Here it lies within the conduction band."]}, {"from_charge": "−2", "to_charge": "−1", "above_valence_edge_in_hse06_ev": 1.46, "below_conduction_edge_in_hse06_ev": 1.03}], "states_in_hse06": [{"charge": "+2", "unpaired_electrons": 0, "carriers": "some trapped elsewhere in the film", "lowest_of_the_charges_tried_at_fermi_levels": "throughout the gap", "formation_energy_in_r2scan_ev": 1.59, "correction_included_in_hse06_ev": 0.57, "bonds_of_the_added_C": "O at 1.25, O at 1.27, Sn at 2.25 Å", "new_bonds_between_anions": ["O23–C105 at 1.25 Å", "O42–C105 at 1.27 Å"], "shortest_new_or_shortened_unbridged_contacts_between_the_films_cations": ["Sn76–Zn85 at 2.82 Å"], "trapped_pairs": [{"what": "a pair of electrons", "mainly_on": [{"atom": "Sn76", "share": 0.33, "from_the_added_atom_angstrom": 3.6, "bonds": "O at 2.03, O at 2.05, O at 2.06, Zn at 2.82 Å"}]}], "unpaired_electrons_tried_in_either_method": [0, 2], "starts": {"HSE06": 1, "r²SCAN": 22}, "largest_force_ev_per_angstrom": 0.036, "relaxed_positions_of_atoms_that_moved_over_0.15_angstrom": {"O2": [1.65, 5.98, 3.21], "O4": [5.85, 7.75, 0.85], "O5": [3.88, 4.76, 0.56], "O6": [8.78, 2.81, 0.93], "O7": [7.96, 3.51, 3.85], "O8": [0.62, 9.61, 6.61], "O9": [7.29, 5.06, 1.17], "O10": [10.91, 8.81, 2.49], "O11": [5.71, 1.08, 4.67], "O12": [10.26, 9.71, -0.13], "O13": [7.43, 3.31, 9.33], "O14": [7.06, 4.58, 6.81], "O15": [9.99, 5.23, 4.97], "O17": [8.75, 9.74, 7.46], "O18": [9.69, 4.41, 8.09], "O19": [7.81, 8.52, 10.33], "O20": [9.97, 10.7, 4.66], "O21": [3.17, 8.15, 7.63], "O22": [1.72, 9.93, 9.25], "O23": [3.59, 1.03, 9.03], "O24": [8.89, 5.84, 10.21], "O25": [4.06, -0.31, 6.86], "O26": [9.8, 0.84, 8.91], "O27": [2.52, 2.35, 0.34], "O29": [7.2, 6.95, 4.61], "O30": [10.37, 4.06, 2.43], "O31": [4.91, 6.3, 2.84], "O32": [2.83, 2.18, 5.41], "O34": [9.58, 6.61, 1.9], "O35": [2.06, 3.35, 2.9], "O36": [5.67, 2.33, 1.13], "O37": [4.91, 3.54, 3.32], "O38": [7.67, 9.02, 2.13], "O39": [5.25, 10.48, 1.52], "O40": [3.44, 1.16, 2.81], "O42": [4.55, 2.99, 9.09], "O44": [7.14, 9.84, 5.17], "O45": [1.08, 1.21, 7.31], "O46": [6.24, 6.12, 9.33], "O47": [6.02, 7.76, 6.98], "O48": [8.67, 6.92, 7.42], "O49": [8.87, 1.94, 6.5], "O50": [5.24, 9.29, 9.49], "O51": [10.96, 2.55, 4.48], "O52": [3.95, 5.66, 8.01], "O54": [11.1, 1.34, 2.14], "O55": [1.92, 10.36, 3.87], "O56": [9.67, 7.96, 5.08], "O57": [1.71, 4.59, 6.04], "O59": [2.26, 10.08, 0.79], "O60": [0.78, 6.57, 7.92], "O61": [8.07, 0.89, 2.81], "Sn63": [7.16, 2.42, -0.1], "Sn64": [9.29, 4.85, 0.89], "Sn65": [7.85, 8.28, 6.23], "Sn66": [0.76, 4.47, 4.17], "Sn67": [7.91, 5.42, 8.47], "Sn69": [8.87, 10.08, 9.48], "Sn70": [2.49, 6.4, 6.83], "Sn71": [6.46, 9.6, 0.26], "Sn73": [3.78, 3.01, 1.72], "Sn74": [4.18, 6.67, 0.99], "Sn75": [10.14, 0.34, 6.86], "Sn76": [4.78, 2.81, 5.21], "Sn77": [2.06, 2.92, 7.22], "Sn79": [9.38, 2.33, 2.95], "Sn82": [2.36, 10.02, 7.43], "Sn83": [1.69, 1.51, 3.85], "Zn84": [8.65, 3.83, 5.65], "Zn85": [6.1, 3.05, 7.7], "Zn87": [9.12, 2.57, 8.47], "Zn88": [8.37, 10.12, 3.58], "Zn89": [10.29, 6.5, 6.43], "Zn90": [3.42, 4.7, 9.63], "Zn91": [9.27, 8.44, 1.07], "Zn92": [9.01, 6.55, 3.79], "Zn93": [5.88, 6.04, 5.9], "Zn94": [0.86, 2.97, 1.14], "Zn95": [7.23, 0.89, 6.03], "Zn96": [6.54, 4.44, 2.82], "Zn97": [5.11, 10.11, 5.15], "Zn98": [7.24, 6.67, 0.02], "Zn99": [0.42, 10.38, 1.47], "Zn100": [2.27, 0.43, 10.65], "Zn101": [6.13, 1.13, 2.75], "Zn102": [0.76, 7.07, 1.81], "Zn104": [5.33, 10.72, 8.22], "C105": [3.66, 2.21, 8.62]}}, {"charge": "+1", "unpaired_electrons": 1, "carriers": "some trapped elsewhere in the film", "formation_energy_in_r2scan_ev": 3.49, "correction_included_in_hse06_ev": 0.28, "bonds_of_the_added_C": "O at 1.25, O at 1.27, Sn at 2.24 Å", "new_bonds_between_anions": ["O23–C105 at 1.26 Å", "O42–C105 at 1.27 Å"], "shortest_new_or_shortened_unbridged_contacts_between_the_films_cations": ["Sn76–Zn85 at 2.79 Å"], "atoms_with_most_spin": [{"atom": "Sn63", "spin": 0.36, "from_the_added_atom_angstrom": 3.9, "bonds": "O at 2.02, O at 2.06, O at 2.09, O at 2.12 Å"}, {"atom": "O36", "spin": 0.12, "from_the_added_atom_angstrom": 4.3, "bonds": "Zn at 2.02, Sn at 2.06, Sn at 2.07, Zn at 2.27 Å"}, {"atom": "O13", "spin": 0.11, "from_the_added_atom_angstrom": 4.1, "bonds": "Zn at 2.00, Zn at 2.09, Sn at 2.12, Sn at 2.14 Å"}], "trapped_pairs": [{"what": "a pair of electrons", "mainly_on": [{"atom": "Sn76", "share": 0.32, "from_the_added_atom_angstrom": 3.6, "bonds": "O at 2.01, O at 2.06, O at 2.06, Zn at 2.79 Å"}]}], "unpaired_electrons_tried_in_either_method": [1, 3], "starts": {"HSE06": 3, "r²SCAN": 24}, "largest_force_ev_per_angstrom": 0.008, "relaxed_positions_of_atoms_that_moved_over_0.15_angstrom": {"O2": [1.64, 5.97, 3.23], "O3": [7.37, 0.14, 10.68], "O4": [5.81, 7.76, 0.84], "O5": [3.86, 4.78, 0.58], "O6": [8.67, 2.83, 0.91], "O7": [7.94, 3.39, 3.84], "O8": [0.63, 9.61, 6.63], "O9": [7.33, 5.22, 1.28], "O10": [10.9, 8.82, 2.51], "O11": [5.72, 1.08, 4.68], "O12": [10.33, 9.63, -0.16], "O13": [7.48, 3.42, 9.22], "O14": [7.05, 4.6, 6.73], "O15": [9.95, 5.21, 4.95], "O16": [2.85, 7.91, 2.01], "O17": [8.76, 9.7, 7.48], "O18": [9.74, 4.42, 8.03], "O20": [9.97, 10.68, 4.69], "O21": [3.17, 8.17, 7.64], "O22": [1.74, 9.96, 9.27], "O23": [3.58, 1.05, 9.01], "O24": [8.93, 5.81, 10.18], "O25": [4.07, -0.29, 6.86], "O26": [9.8, 0.82, 8.91], "O27": [2.58, 2.36, 0.37], "O29": [7.21, 6.96, 4.61], "O30": [10.35, 4.03, 2.42], "O31": [4.86, 6.35, 2.84], "O32": [2.8, 2.19, 5.43], "O34": [9.64, 6.59, 1.89], "O35": [2.03, 3.34, 2.91], "O36": [5.75, 2.51, 1.4], "O37": [4.8, 3.68, 3.46], "O38": [7.67, 8.96, 2.15], "O39": [5.25, 10.51, 1.5], "O40": [3.44, 1.17, 2.85], "O42": [4.52, 3.02, 9.07], "O43": [4.45, 8.91, 3.79], "O44": [7.16, 9.84, 5.2], "O45": [1.07, 1.21, 7.33], "O46": [6.24, 6.13, 9.31], "O47": [6.0, 7.77, 6.97], "O48": [8.66, 6.9, 7.43], "O49": [8.88, 1.93, 6.5], "O50": [5.28, 9.29, 9.49], "O51": [10.94, 2.54, 4.46], "O54": [11.1, 1.33, 2.11], "O55": [1.9, 10.36, 3.88], "O56": [9.67, 7.94, 5.09], "O57": [1.68, 4.6, 6.04], "O59": [2.27, 10.11, 0.81], "O61": [8.11, 0.8, 2.78], "Sn63": [7.05, 2.37, -0.19], "Sn64": [9.27, 4.84, 0.88], "Sn65": [7.85, 8.27, 6.23], "Sn66": [0.73, 4.46, 4.17], "Sn67": [7.91, 5.37, 8.45], "Sn68": [3.27, 7.08, 3.88], "Sn69": [8.9, 10.03, 9.5], "Sn70": [2.48, 6.42, 6.85], "Sn71": [6.49, 9.58, 0.28], "Sn73": [3.79, 3.04, 1.81], "Sn74": [4.14, 6.7, 0.99], "Sn75": [10.14, 0.32, 6.88], "Sn76": [4.76, 2.8, 5.26], "Sn77": [2.03, 2.94, 7.22], "Sn79": [9.36, 2.29, 2.89], "Sn82": [2.37, 10.05, 7.44], "Sn83": [1.67, 1.51, 3.86], "Zn84": [8.62, 3.8, 5.62], "Zn85": [6.11, 3.06, 7.69], "Zn86": [1.76, 8.31, 10.27], "Zn87": [9.13, 2.58, 8.48], "Zn88": [8.39, 10.07, 3.59], "Zn89": [10.27, 6.43, 6.44], "Zn90": [3.4, 4.71, 9.65], "Zn91": [9.28, 8.4, 1.07], "Zn92": [9.0, 6.55, 3.76], "Zn93": [5.88, 6.04, 5.87], "Zn94": [0.89, 2.97, 1.12], "Zn95": [7.24, 0.89, 6.04], "Zn96": [6.54, 4.19, 2.7], "Zn97": [5.13, 10.09, 5.17], "Zn98": [7.25, 6.7, -0.01], "Zn99": [0.42, 10.36, 1.47], "Zn100": [2.32, 0.44, 10.67], "Zn101": [6.19, 1.08, 2.77], "Zn102": [0.77, 7.07, 1.81], "Zn104": [5.34, 10.73, 8.23], "C105": [3.64, 2.23, 8.6]}}, {"charge": "0", "unpaired_electrons": 0, "carriers": "some trapped elsewhere in the film", "formation_energy_in_r2scan_ev": 5.25, "bonds_of_the_added_C": "O at 1.26, O at 1.26, Sn at 2.23 Å", "new_bonds_between_anions": ["O23–C105 at 1.26 Å", "O42–C105 at 1.26 Å"], "shortest_new_or_shortened_unbridged_contacts_between_the_films_cations": ["Sn76–Zn85 at 2.79 Å"], "trapped_pairs": [{"what": "a pair of electrons", "mainly_on": [{"atom": "Sn76", "share": 0.31, "from_the_added_atom_angstrom": 3.5, "bonds": "O at 2.01, O at 2.06, O at 2.06, Zn at 2.79 Å"}]}, {"what": "a pair of electrons", "mainly_on": [{"atom": "Sn63", "share": 0.34, "from_the_added_atom_angstrom": 3.9, "bonds": "O at 2.12, O at 2.17, O at 2.19, O at 2.29 Å"}, {"atom": "O36", "share": 0.11, "from_the_added_atom_angstrom": 4.5, "bonds": "Zn at 1.98, Sn at 2.03, Zn at 2.11, Sn at 2.17 Å"}]}], "other_minima": [{"uncorrected_energy_over_this_in_hse06_ev": 2.08, "unpaired_electrons": 0, "carriers": "on or beside the defect"}], "unpaired_electrons_tried_in_either_method": [0, 2], "starts": {"HSE06": 2, "r²SCAN": 23}, "largest_force_ev_per_angstrom": 0.016, "relaxed_positions_of_atoms_that_moved_over_0.15_angstrom": {"O2": [1.65, 5.97, 3.23], "O3": [7.54, 0.05, 10.81], "O4": [5.8, 7.78, 0.84], "O5": [3.84, 4.83, 0.58], "O6": [8.58, 2.86, 0.93], "O7": [7.93, 3.4, 3.84], "O8": [0.63, 9.63, 6.64], "O9": [7.34, 5.32, 1.36], "O10": [10.88, 8.83, 2.51], "O11": [5.7, 1.1, 4.68], "O12": [10.42, 9.54, -0.21], "O13": [7.49, 3.51, 9.13], "O14": [7.04, 4.65, 6.67], "O15": [9.94, 5.23, 4.93], "O16": [2.82, 7.94, 2.01], "O17": [8.77, 9.7, 7.48], "O18": [9.77, 4.44, 7.97], "O19": [7.88, 8.36, 10.4], "O20": [9.96, 10.68, 4.7], "O21": [3.17, 8.23, 7.62], "O22": [1.75, 10.0, 9.28], "O23": [3.55, 1.09, 8.99], "O24": [8.95, 5.8, 10.16], "O25": [4.08, -0.25, 6.87], "O26": [9.79, 0.82, 8.91], "O27": [2.6, 2.39, 0.4], "O29": [7.22, 6.98, 4.6], "O30": [10.34, 4.04, 2.4], "O31": [4.84, 6.39, 2.82], "O32": [2.76, 2.21, 5.42], "O34": [9.68, 6.57, 1.88], "O35": [2.0, 3.35, 2.9], "O36": [5.73, 2.58, 1.56], "O37": [4.72, 3.79, 3.54], "O38": [7.7, 8.94, 2.15], "O39": [5.26, 10.51, 1.5], "O40": [3.42, 1.19, 2.87], "O42": [4.47, 3.08, 9.01], "O43": [4.42, 8.94, 3.81], "O44": [7.16, 9.86, 5.19], "O45": [1.06, 1.23, 7.32], "O46": [6.24, 6.17, 9.29], "O47": [6.0, 7.8, 6.95], "O48": [8.66, 6.92, 7.42], "O49": [8.88, 1.94, 6.5], "O50": [5.34, 9.33, 9.49], "O51": [10.92, 2.55, 4.45], "O54": [11.08, 1.33, 2.1], "O55": [1.88, 10.38, 3.89], "O56": [9.66, 7.95, 5.08], "O57": [1.66, 4.64, 6.04], "O59": [2.27, 10.15, 0.82], "O61": [8.1, 0.8, 2.82], "Sn63": [6.91, 2.29, -0.24], "Sn64": [9.23, 4.82, 0.86], "Sn65": [7.85, 8.28, 6.22], "Sn66": [0.72, 4.47, 4.15], "Sn67": [7.9, 5.38, 8.42], "Sn68": [3.26, 7.1, 3.88], "Sn69": [8.94, 9.99, 9.5], "Sn71": [6.54, 9.59, 0.3], "Sn73": [3.78, 3.09, 1.86], "Sn74": [4.11, 6.75, 0.97], "Sn75": [10.12, 0.34, 6.89], "Sn76": [4.73, 2.82, 5.3], "Sn77": [1.98, 2.98, 7.2], "Sn79": [9.32, 2.31, 2.84], "Sn82": [2.37, 10.11, 7.44], "Sn83": [1.64, 1.51, 3.85], "Zn84": [8.61, 3.81, 5.61], "Zn85": [6.12, 3.08, 7.7], "Zn86": [1.7, 8.34, 10.27], "Zn87": [9.09, 2.58, 8.49], "Zn88": [8.4, 10.06, 3.59], "Zn90": [3.38, 4.73, 9.65], "Zn91": [9.3, 8.35, 1.04], "Zn92": [9.0, 6.56, 3.74], "Zn93": [5.87, 6.06, 5.85], "Zn94": [0.88, 2.98, 1.11], "Zn95": [7.24, 0.93, 6.0], "Zn96": [6.51, 4.17, 2.7], "Zn97": [5.13, 10.1, 5.18], "Zn98": [7.23, 6.69, -0.03], "Zn99": [0.4, 10.36, 1.46], "Zn100": [2.35, 0.48, 10.69], "Zn101": [6.17, 1.09, 2.79], "Zn102": [0.78, 7.06, 1.81], "Zn103": [6.32, 7.74, 2.97], "Zn104": [5.36, 10.79, 8.25], "C105": [3.6, 2.27, 8.56]}}, {"charge": "−1", "unpaired_electrons": 1, "carriers": "on or beside the defect", "formation_energy_in_r2scan_ev": 8.18, "correction_included_in_hse06_ev": 0.11, "bonds_of_the_added_C": "Zn at 1.97, Zn at 2.04, Sn at 2.09, Sn at 2.11 Å", "atoms_with_most_spin": [{"atom": "C105", "spin": 0.67}], "other_minima": [{"uncorrected_energy_over_this_in_hse06_ev": -0.58, "unpaired_electrons": 1, "carriers": "some spread over the cell"}], "unpaired_electrons_tried_in_either_method": [1], "starts": {"HSE06": 2, "r²SCAN": 18}, "largest_force_ev_per_angstrom": 0.02, "relaxed_positions_of_atoms_that_moved_over_0.15_angstrom": {"O11": [5.79, 1.3, 4.76]}}, {"charge": "−2", "unpaired_electrons": 0, "formation_energy_in_r2scan_ev": 9.66, "correction_included_in_hse06_ev": 0.49, "bonds_of_the_added_C": "Zn at 1.91, Zn at 1.94, Sn at 2.04, Sn at 2.06 Å", "unpaired_electrons_tried_in_either_method": [0], "starts": {"HSE06": 1, "r²SCAN": 11}, "largest_force_ev_per_angstrom": 0.021, "relaxed_positions_of_atoms_that_moved_over_0.15_angstrom": {"O11": [5.81, 1.29, 4.76], "O14": [6.83, 4.6, 6.76], "O25": [3.67, -0.14, 6.04], "O42": [4.69, 2.78, 9.97], "O48": [8.46, 6.78, 7.16], "Sn77": [1.92, 3.07, 7.12]}}]}